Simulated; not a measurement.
{"formula": "Tl3Ce2BiS6", "space_group": "C2/m", "property": "altermagnetism and spin splitting", "method": {"name": "r²SCAN+rVV10", "program": "dft", "known_error": "Its classing of a given order agreed with a second analysis for all 137 antiferromagnets in our tests, so it is as sure as the calculated order and structure."}, "notes": ["These values belong to the calculated collinear order, which may well not be the real one, and another order would have others.", "The values leave out spin–orbit coupling.", "The remaining notes are on the crystal's structure and ground state.", "r²SCAN leaves the 4f electron of trivalent Ce at the Fermi level, which can make an insulator a metal. A partly filled 4f shell has several states in r²SCAN, and a calculation can end in one that is up to 0.1 eV per atom above the lowest.", "The ground state's two gaps alone don't show whether spin–orbit coupling has inverted the bands.", "Beside the open 4f shell of trivalent Ce, Eu or Yb, the gap in r²SCAN+rVV10 usually opens at the 4f levels, and was 4 to 8 times too narrow in our tests on five oxides.", "With spin–orbit coupling a gap in r²SCAN+rVV10 is usually too narrow, unless the bands are inverted, so it needn't be nearer the real one than the gap without.", "r²SCAN+rVV10 can choose the wrong magnetic order, or give one to a crystal that really has none."], "caution": "The crystal's structure or ground state is in some doubt; see the notes after the results.", "values": {"is_altermagnet": false, "largest_spin_moment_within_a_sphere_μB": 1.0}, "structure": {"cell": {"a": 7.212, "b": 12.489, "c": 7.755, "beta": 108.06}, "sites": [["Tl", "2a", 0, 0, 0], ["Tl", "4g", 0, 0.3323, 0], ["Ce", "4h", 0, 0.1666, 0.5], ["Bi", "2d", 0, 0.5, 0.5], ["S", "4i", 0.2383, 0, 0.7097], ["S", "8j", 0.235, 0.3342, 0.7076]], "relaxed_in": "r²SCAN+rVV10", "starting_structure": "a calculated one from the Alexandria database"}, "ground_state": {"method": "r²SCAN+rVV10", "program": "dft", "energy_above_hull_meV_per_atom": 1, "magnetic_order": "antiferromagnetic", "kind_of_order_is_decided_in_this_method": false}, "notes_on_the_results": {"notes": ["In the calculated order, spins are opposed in all of the Ce–Ce pairs at 4.16 Å. The real crystal's pattern can be another.", "It isn't an altermagnet, since an inversion takes one spin's atoms to the other's, which makes the two spins' bands the same at every k-point. None of the orders that were searched is one.", "The remaining notes are on the crystal's structure and ground state.", "The magnetic order is undecided, since the lowest states are too close to rank with confidence.", "The gap depends on the order: in r²SCAN+rVV10 and on the same k-points, another state, with a net moment of 2.0 μB per formula unit, has a gap that is 0.07 eV narrower."]}}